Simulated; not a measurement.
{"formula": "Zn2SiO4", "space_group": "R-3", "property": "surface energy and band edges", "of": {"face": "(2 1 -3 1)", "termination": "Zn, with Zn at 0.09 Å and 3 O at 0.43 Å beneath it as cut"}, "method": {"name": "r²SCAN on a slab, with HSE06 for the band edges that are marked so", "program": "dft", "known_error": "In our tests on ten faces, ionisation energies were on average 0.4 eV off in HSE06 and 0.8 in r²SCAN, and up to 1.1 and 1.7 too low (MgO), and seven faces' affinities 0.3 and 0.4 eV off on average, and up to 0.9 and 1.2; the surface energy is untested."}, "notes": ["The band edges are the crystal's own, and leave out the face's states in the gap.", "The cut breaks 12.6 Zn–O (1.94 to 1.98 Å) bonds per nm², for the two new faces together.", "The slab is bare and stoichiometric. A learned potential (PET-OMat) chose its cut and starting positions, from which r²SCAN relaxed it, with its middle held. A reconstruction may have been missed.", "The remaining notes are on the crystal's structure and ground state.", "The gap in r²SCAN is typically 20 to 30% too narrow, by our tests."], "caution": "Some of these results are doubtful; see the notes after them.", "values": {"surface_energy_J_per_m2": 1.09, "ionisation_energy_eV": 7.31, "electron_affinity_eV": 3.81, "ionisation_energy_hse06_eV": 8.18, "electron_affinity_hse06_eV": 3.34, "gap_at_face_eV": 2.86, "filled_surface_states_above_valence_top_eV": 0.63, "tensile_surface_stress_averaged_over_directions_N_per_m": -0.2, "outer_atoms_move_out_from_slab_middle_A": {"Zn": -0.81}}, "structure": {"cell": {"a": 13.942, "c": 9.289}, "sites": [["Zn", "18f", 0.0171, 0.2094, 0.0844], ["Zn", "18f", 0.0222, 0.2145, 0.4183], ["Si", "18f", 0.0155, 0.2114, 0.7504], ["O", "18f", 0.0036, 0.3219, 0.7488], ["O", "18f", 0.077, 0.2057, 0.8965], ["O", "18f", 0.082, 0.2079, 0.6068], ["O", "18f", 0.105, 0.2156, 0.25]], "relaxed_in": "r²SCAN", "starting_structure": "a measured one from the Crystallography Open Database", "slab": {"atoms": 210, "thickness_A": 20.5, "surface_cell": {"a": 8.62, "b": 14.77, "gamma": 87.3}}}, "ground_state": {"method": "r²SCAN", "program": "dft", "energy_above_hull_meV_per_atom": 0, "magnetic_order": "none"}, "notes_on_the_results": {"notes": ["Relaxing moves Zn atoms by up to 1.2 Å, so the values are of a face that has rearranged, and may no longer end as it was cut.", "Another cut of this face gives 1.12 J/m²."]}, "run_times": {"this_property": ["The learned potential PET-OMat, first guess at the structure, which DFT may not use (42 atoms): 12 s on 4 vCPUs (AMD EPYC).", "The learned potential PET-OMat, screening and relaxations of candidate slabs, 4 runs: from 3.2 min (at most 128 atoms, 1 face) to 17 min (at most 200 atoms, 6 faces) on 16 vCPUs (AMD EPYC), summing to 35 min.", "r²SCAN relaxation in a fixed cell, 8 runs (4 k-points, cell with vacuum): from 34 s (84 atoms, 5 steps) to 3.2 min (210 atoms, 6 steps) on 16 vCPUs (AMD EPYC), summing to 12 min.", "r²SCAN single point, 18 runs: from 13 s (42 atoms, 36 k-points) to 12 min (126 atoms, 49 k-points, cell with vacuum) on 16 vCPUs (AMD EPYC), summing to 27 min.", "r²SCAN single point with band energies, 4 runs (cell with vacuum): from 96 s (126 atoms, 9 k-points, bands at 17 k-points) to 5.3 min (210 atoms, 6 k-points, bands at 17 k-points) on 16 vCPUs (AMD EPYC), summing to 15 min.", "r²SCAN single point with band energies (42 atoms, 3×3×3 k-mesh, bands at 1 k-point): 16 s on 4 vCPUs (AMD EPYC).", "HSE06 single point (42 atoms, 3×3×3 k-mesh): 37 s on 16 vCPUs (AMD EPYC).", "HSE06 single point, 2 runs (126 atoms, 2 k-points, cell with vacuum): 37 to 45 min each on 32 vCPUs (Intel Xeon).", "HSE06 single point, 2 runs (84 atoms, 4 k-points, cell with vacuum): 46 to 61 min each on 16 vCPUs (AMD EPYC).", "Together these used 97 vCPU-hours.", "These runs were for 4 cuts of its faces together."]}}